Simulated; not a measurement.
{"material": "Ta₅As₄ on ZnO(10-10)", "family": "contacts to zinc oxide and gallium oxide", "design": {"semiconductor": "ZnO", "face": "(10-10)", "contact": "Ta5As4"}, "name": "Ta₅As₄ on ZnO(10-10)", "semiconductor": "ZnO", "semiconductor_face": "(10-10)", "contact": "Ta5As4", "contact_structure": "relaxed from COD 8104117", "contact_space_group": "I4/m", "spin": "none, so any magnetic order is left out", "terminating_element": null, "segregated_element": null, "method": "Periodic cells of alternating semiconductor and contact, each with two interfaces and its own orientation of the contact, which takes the strain. The learned potential PET-MAD chose each cell's endings and arrangement. Our DFT code then relaxed all but the semiconductor's middle in r²SCAN (PAW, 480 eV). A barrier joins r²SCAN's Fermi level to the bulk's HSE06 band edges through the electrostatic potential in that middle, with spin–orbit coupling in the valence edge. It and the interface energy are means of the cell's two interfaces. The interface energy is against the bulk semiconductor and the strained contact, whose strain energy is the learned potential's, at the chemical potentials given, which are in the middle of any range that is left free, and against the pure element for any added atoms. That with no reservoir has each cell at the potentials that favour it least, of those that the two crystals allow. A relaxation has settled once its forces are under 0.12 eV/Å and the next step promises under 0.03 eV, or once they are under 0.35 eV/Å and two steps have gained under 0.03 eV.", "check_against_measurements": {"summary": "This method failed its comparison with measurements on such contacts. Against published electron barriers of 28 contacts on ZnO and β-Ga₂O₃, it was 0.57 eV off (root mean square), and 0.28 eV too low on average. The difference between two contacts was 0.75 eV off, which is worse than the 0.25 eV of predicting none, as it makes barriers vary with the metal far more than measured ones do. Compounds and interface energies are unchecked. That comparison came before the search was made to favour stoichiometric faces, and a rerun of most of its cases was still worse than predicting none. The calculated gaps of ZnO and β-Ga₂O₃ are only 2.50 and 4.19 eV, against a measured 3.35 (as quoted in Allen's thesis, University of Canterbury, 2008) and 4.88 (as quoted by Mock et al., Physical Review B 96, 245205, 2017), so hole barriers are probably too low. So these values are this method's, and aren't known to be a real contact's.", "properties": {}}, "notes": ["with one cell, the barrier is that of the arrangement found, and another search could give a different one", "arsenic's chemical potential is against its layers as r²SCAN relaxed them, which lie much further apart than in grey arsenic", "every interface is clean and at 0 K; the search lets the outer 3 to 4 Å of each crystal mix, which for a reactive metal can take up most or all of the contact, as that may be only 11 Å thick", "the search is short and can miss the lowest arrangement, and the barriers have no image lowering or band bending", "the k-mesh is shifted to leave out the zone's centre, so states at a band's very edge aren't sampled; a negative barrier means that the Fermi level lies in the band, and its size is rough", "VASP supplied the band edges' small steps from the k-mesh to the true extrema, and the spin–orbit shift", "in choosing the cells, any more or less O than a stoichiometric face has was priced at whichever end of the semiconductor's range of chemical potentials favours it least"], "caution": "Some of these results are doubtful; see the notes after them.", "electron_barrier_eV": -0.06, "hole_barrier_eV": 2.55, "hse06_band_gap_eV": 2.5, "interface_energy_J_per_m2": 0.05, "interface_energy_with_no_reservoir_J_per_m2": 0.98, "values_are": "means over the cells", "cells_without_a_result": 0, "barrier_standard_error_eV": 0.27, "barrier_standard_error_is": "from the 0.27 eV by which such a contact's cells usually scatter", "chemical_potentials_against_the_elements_eV": {"Zn": -1.64, "O": -1.64, "Ta": -0.54, "As": -0.67}, "cells": [{"contact_face": "(100)", "contact_strains_percent": [6.3, -6.1], "area_angstrom2": 67.7, "formula": "As22O66Ta30Zn62", "electron_barrier_eV": -0.06, "hole_barrier_eV": 2.55, "interface_energy_J_per_m2": 0.05, "rough_electron_barriers_at_the_semiconductors_upper_and_lower_faces_from_the_field_in_its_middle_eV": [0.0, -0.11], "k_mesh": [4, 4, 1], "largest_force_eV_per_angstrom": 0.088, "relaxation_settled": true, "thickest_mixed_layer_angstrom": 0.3, "contact_atoms": 52, "contact_atoms_over_3.6_angstrom_from_the_semiconductors": 32, "structure_from_the_learned_potential": {"lattice_angstrom": [[6.478, 0.0, 0.0], [0.0, 10.451, 0.0], [0.004, 4.223, 36.632]], "species": ["As", "As", "Ta", "Ta", "Ta", "Ta", "As", "As", "As", "As", "Ta", "Ta", "O", "O", "Ta", "Ta", "Zn", "Zn", "O", "O", "O", "O", "Zn", "Zn", "O", "O", "Zn", "Zn", "O", "O", "Zn", "Zn", "Zn", "Zn", "O", "O", "O", "O", "O", "Zn", "O", "Zn", "Zn", "Zn", "Zn", "O", "Zn", "O", "Zn", "O", "Zn", "O", "Zn", "O", "Zn", "O", "Zn", "O", "Zn", "O", "Zn", "O", "Zn", "O", "Zn", "O", "Zn", "O", "Zn", "O", "Zn", "O", "Zn", "O", "Zn", "O", "Zn", "O", "Zn", "O", "Zn", "O", "Zn", "O", "Zn", "O", "Zn", "O", "Zn", "O", "Zn", "O", "Zn", "O", "Zn", "O", "Zn", "O", "Zn", "O", "Zn", "O", "Zn", "O", "Zn", "O", "Zn", "O", "Zn", "Zn", "Zn", "Zn", "O", "O", "O", "O", "O", "O", "Zn", "Zn", "O", "O", "Zn", "Zn", "Zn", "Zn", "Zn", "Zn", "O", "O", "O", "O", "O", "O", "O", "O", "Zn", "Zn", "Zn", "Zn", "Ta", "Ta", "O", "O", "As", "As", "Ta", "Ta", "Ta", "Ta", "As", "As", "As", "As", "Ta", "Ta", "Ta", "Ta", "As", "As", "Ta", "Ta", "As", "As", "Ta", "Ta", "Ta", "Ta", "As", "As", "As", "As", "Ta", "Ta", "Ta", "Ta", "As", "As", "Ta", "Ta"], "cartesian_positions_angstrom": [[1.621, 9.063, -14.352], [4.86, 9.055, -14.346], [-0.004, 3.725, -13.061], [3.246, 3.726, -13.059], [3.239, 0.035, -12.858], [-0.001, 0.034, -12.858], [6.423, 6.335, -12.651], [3.297, 6.335, -12.653], [1.618, 1.945, -12.098], [4.858, 1.931, -12.055], [4.858, 8.251, -11.948], [1.622, 8.185, -11.9], [0.261, 4.026, -10.936], [2.974, 4.029, -10.936], [4.857, 5.027, -10.607], [1.617, 5.524, -10.601], [1.621, 0.111, -10.358], [4.86, 10.417, -10.258], [1.62, 7.588, -10.022], [4.857, 3.533, -9.437], [6.387, 5.837, -9.362], [3.33, 5.838, -9.363], [3.588, 7.941, -9.394], [6.129, 7.943, -9.393], [3.215, 0.662, -9.283], [0.029, 0.664, -9.283], [3.208, 2.586, -9.25], [0.031, 2.589, -9.252], [3.26, 8.45, -7.538], [6.455, 8.451, -7.538], [-0.005, 5.191, -7.437], [3.241, 5.191, -7.438], [3.238, 10.425, -7.41], [6.477, 10.426, -7.41], [3.152, 3.224, -7.402], [0.083, 3.225, -7.402], [1.618, 5.865, -6.578], [4.857, 5.842, -6.554], [4.858, 0.642, -6.539], [1.619, 7.841, -6.612], [1.619, 0.577, -6.503], [4.857, 2.629, -6.55], [4.857, 7.821, -6.528], [1.618, 2.546, -6.412], [4.858, 0.012, -4.653], [4.858, 8.478, -4.693], [4.858, 5.225, -4.646], [4.858, 3.247, -4.688], [1.619, -0.04, -4.618], [1.62, 8.438, -4.725], [1.619, 5.258, -4.67], [1.619, 3.279, -4.623], [3.239, 7.846, -3.74], [3.239, 5.866, -3.74], [3.239, 2.62, -3.74], [3.239, 0.64, -3.74], [6.478, 7.846, -3.74], [6.478, 5.866, -3.74], [6.478, 2.62, -3.74], [6.478, 0.64, -3.74], [6.478, 0.008, -1.87], [6.478, 8.479, -1.87], [6.478, 5.233, -1.87], [6.478, 3.253, -1.87], [3.239, 0.008, -1.87], [3.239, 8.479, -1.87], [3.239, 5.233, -1.87], [3.239, 3.253, -1.87], [4.858, 7.846, -0.935], [4.858, 5.866, -0.935], [4.858, 2.62, -0.935], [4.858, 0.64, -0.935], [1.619, 7.846, -0.935], [1.619, 5.866, -0.935], [1.619, 2.62, -0.935], [1.619, 0.64, -0.935], [1.619, 0.008, 0.935], [1.619, 8.479, 0.935], [1.619, 5.233, 0.935], [1.619, 3.253, 0.935], [4.858, 0.008, 0.935], [4.858, 8.479, 0.935], [4.858, 5.233, 0.935], [4.858, 3.253, 0.935], [6.478, 7.846, 1.87], [6.478, 5.866, 1.87], [6.478, 2.62, 1.87], [6.478, 0.64, 1.87], [3.239, 7.846, 1.87], [3.239, 5.866, 1.87], [3.239, 2.62, 1.87], [3.239, 0.64, 1.87], [3.239, 0.008, 3.74], [3.239, 8.479, 3.74], [3.239, 5.233, 3.74], [3.239, 3.253, 3.74], [6.478, 0.008, 3.74], [6.478, 8.479, 3.74], [6.478, 5.233, 3.74], [6.478, 3.253, 3.74], [1.619, 7.845, 4.672], [1.619, 5.864, 4.691], [1.619, 2.627, 4.661], [1.619, 0.648, 4.64], [4.858, 7.845, 4.672], [4.858, 5.864, 4.691], [4.858, 2.627, 4.661], [4.858, 0.648, 4.64], [4.859, 10.388, 6.454], [1.62, 10.388, 6.454], [4.858, 5.26, 6.542], [1.619, 5.26, 6.542], [4.859, 3.28, 6.545], [1.62, 3.28, 6.545], [1.621, 8.415, 6.584], [4.859, 8.415, 6.584], [0.0, 0.653, 7.307], [3.239, 0.653, 7.307], [3.24, 2.623, 7.421], [0.001, 2.623, 7.421], [3.239, 5.822, 7.553], [0.0, 5.822, 7.554], [0.001, 7.817, 7.558], [3.24, 7.817, 7.558], [-0.001, 0.181, 9.153], [3.238, 0.18, 9.154], [3.241, 5.016, 9.309], [0.003, 5.016, 9.31], [0.002, 8.557, 9.375], [3.24, 8.556, 9.376], [3.24, 3.036, 9.392], [0.001, 3.036, 9.392], [4.857, 0.429, 10.196], [1.619, 0.429, 10.196], [4.86, 5.555, 10.329], [1.621, 5.555, 10.33], [1.621, 8.792, 10.386], [4.86, 8.792, 10.386], [4.859, 2.39, 10.39], [1.62, 2.39, 10.39], [1.625, 5.882, 12.185], [4.852, 5.882, 12.185], [4.86, 8.021, 12.191], [1.619, 8.022, 12.191], [4.861, 3.136, 12.718], [1.621, 3.136, 12.718], [3.238, 7.85, 13.573], [-0.001, 7.847, 13.574], [0.002, 4.574, 14.158], [3.241, 4.569, 14.161], [3.243, 10.466, 14.208], [0.004, 10.465, 14.208], [4.858, 6.416, 15.088], [1.623, 6.416, 15.088], [1.621, 1.905, 15.035], [4.86, 1.905, 15.034], [4.862, 9.029, 15.776], [1.622, 9.029, 15.775], [0.002, 3.431, 16.47], [3.242, 3.43, 16.472], [3.241, 0.597, 17.062], [0.003, 0.597, 17.062], [3.241, 8.236, 17.664], [0.003, 8.236, 17.664], [4.86, 2.624, 18.323], [1.62, 2.626, 18.324], [4.861, 9.734, 19.14], [1.622, 9.733, 19.144], [4.865, 5.305, 19.075], [1.626, 5.306, 19.063], [3.242, 1.18, 19.861], [0.003, 1.179, 19.862], [3.241, 7.144, 20.03], [0.007, 7.144, 20.03], [3.244, 3.814, 20.534], [0.006, 3.814, 20.534], [4.862, 8.618, 21.561], [1.624, 8.615, 21.577], [1.624, 5.756, 21.908], [4.862, 5.773, 21.923]]}, "structure_relaxed_in_r2scan": {"lattice_angstrom": [[6.478, 0.0, 0.0], [0.0, 10.451, 0.0], [0.003, 4.181, 36.62]], "species": ["As", "As", "Ta", "Ta", "Ta", "Ta", "As", "As", "As", "As", "Ta", "Ta", "O", "O", "Ta", "Ta", "Zn", "Zn", "O", "O", "O", "O", "Zn", "Zn", "O", "O", "Zn", "Zn", "O", "O", "Zn", "Zn", "Zn", "Zn", "O", "O", "O", "O", "O", "Zn", "O", "Zn", "Zn", "Zn", "Zn", "O", "Zn", "O", "Zn", "O", "Zn", "O", "Zn", "O", "Zn", "O", "Zn", "O", "Zn", "O", "Zn", "O", "Zn", "O", "Zn", "O", "Zn", "O", "Zn", "O", "Zn", "O", "Zn", "O", "Zn", "O", "Zn", "O", "Zn", "O", "Zn", "O", "Zn", "O", "Zn", "O", "Zn", "O", "Zn", "O", "Zn", "O", "Zn", "O", "Zn", "O", "Zn", "O", "Zn", "O", "Zn", "O", "Zn", "O", "Zn", "O", "Zn", "O", "Zn", "Zn", "Zn", "Zn", "O", "O", "O", "O", "O", "O", "Zn", "Zn", "O", "O", "Zn", "Zn", "Zn", "Zn", "Zn", "Zn", "O", "O", "O", "O", "O", "O", "O", "O", "Zn", "Zn", "Zn", "Zn", "Ta", "Ta", "O", "O", "As", "As", "Ta", "Ta", "Ta", "Ta", "As", "As", "As", "As", "Ta", "Ta", "Ta", "Ta", "As", "As", "Ta", "Ta", "As", "As", "Ta", "Ta", "Ta", "Ta", "As", "As", "As", "As", "Ta", "Ta", "Ta", "Ta", "As", "As", "Ta", "Ta"], "cartesian_positions_angstrom": [[1.62, 9.185, -14.325], [4.859, 9.164, -14.348], [0.013, 3.764, -13.035], [3.226, 3.764, -13.035], [3.261, 0.09, -12.814], [-0.021, 0.09, -12.814], [6.437, 6.381, -12.613], [3.28, 6.381, -12.614], [1.62, 1.988, -12.051], [4.858, 1.998, -12.028], [4.858, 8.29, -11.947], [1.62, 8.234, -11.866], [0.236, 4.054, -10.904], [3.003, 4.054, -10.904], [4.859, 5.132, -10.574], [1.62, 5.497, -10.652], [1.62, 0.142, -10.356], [4.859, 10.372, -10.272], [1.619, 7.615, -10.041], [4.858, 3.648, -9.37], [6.456, 5.841, -9.335], [3.261, 5.842, -9.335], [3.589, 7.931, -9.455], [6.127, 7.931, -9.455], [3.213, 0.698, -9.28], [0.027, 0.698, -9.28], [3.254, 2.612, -9.263], [-0.015, 2.612, -9.263], [3.266, 8.456, -7.558], [6.45, 8.456, -7.558], [-0.001, 5.188, -7.449], [3.239, 5.188, -7.45], [3.238, 10.43, -7.443], [6.478, 10.43, -7.443], [3.15, 3.22, -7.38], [0.088, 3.22, -7.38], [1.619, 5.869, -6.561], [4.858, 5.847, -6.546], [4.858, 0.641, -6.538], [1.619, 7.842, -6.645], [1.619, 0.564, -6.497], [4.858, 2.63, -6.557], [4.858, 7.83, -6.553], [1.619, 2.531, -6.414], [4.858, 0.009, -4.67], [4.858, 8.475, -4.69], [4.858, 5.228, -4.664], [4.858, 3.247, -4.678], [1.619, -0.048, -4.631], [1.619, 8.432, -4.722], [1.619, 5.256, -4.684], [1.619, 3.277, -4.61], [3.239, 7.846, -3.74], [3.239, 5.866, -3.74], [3.239, 2.62, -3.74], [3.239, 0.64, -3.74], [6.478, 7.846, -3.74], [6.478, 5.866, -3.74], [6.478, 2.62, -3.74], [6.478, 0.64, -3.74], [6.478, 0.008, -1.87], [6.478, 8.479, -1.87], [6.478, 5.233, -1.87], [6.478, 3.253, -1.87], [3.239, 0.008, -1.87], [3.239, 8.479, -1.87], [3.239, 5.233, -1.87], [3.239, 3.253, -1.87], [4.858, 7.846, -0.935], [4.858, 5.866, -0.935], [4.858, 2.62, -0.935], [4.858, 0.64, -0.935], [1.619, 7.846, -0.935], [1.619, 5.866, -0.935], [1.619, 2.62, -0.935], [1.619, 0.64, -0.935], [1.619, 0.008, 0.935], [1.619, 8.479, 0.935], [1.619, 5.233, 0.935], [1.619, 3.253, 0.935], [4.858, 0.008, 0.935], [4.858, 8.479, 0.935], [4.858, 5.233, 0.935], [4.858, 3.253, 0.935], [6.478, 7.846, 1.87], [6.478, 5.866, 1.87], [6.478, 2.62, 1.87], [6.478, 0.64, 1.87], [3.239, 7.846, 1.87], [3.239, 5.866, 1.87], [3.239, 2.62, 1.87], [3.239, 0.64, 1.87], [3.239, 0.008, 3.74], [3.239, 8.479, 3.74], [3.239, 5.233, 3.74], [3.239, 3.253, 3.74], [6.478, 0.008, 3.74], [6.478, 8.479, 3.74], [6.478, 5.233, 3.74], [6.478, 3.253, 3.74], [1.619, 7.84, 4.683], [1.619, 5.861, 4.692], [1.619, 2.624, 4.67], [1.619, 0.646, 4.625], [4.858, 7.84, 4.683], [4.858, 5.861, 4.692], [4.858, 2.624, 4.67], [4.858, 0.646, 4.626], [4.859, 10.388, 6.454], [1.62, 10.388, 6.454], [4.859, 5.256, 6.567], [1.62, 5.256, 6.567], [4.859, 3.282, 6.53], [1.62, 3.282, 6.53], [1.62, 8.414, 6.58], [4.859, 8.414, 6.58], [0.001, 0.664, 7.278], [3.239, 0.664, 7.278], [3.24, 2.638, 7.435], [0.001, 2.638, 7.435], [3.239, 5.814, 7.572], [0.001, 5.814, 7.572], [0.001, 7.801, 7.572], [3.239, 7.801, 7.572], [0.001, 0.173, 9.132], [3.24, 0.173, 9.132], [3.24, 5.049, 9.382], [0.001, 5.049, 9.381], [0.002, 8.56, 9.366], [3.24, 8.56, 9.367], [3.24, 3.067, 9.369], [0.001, 3.067, 9.369], [4.859, 0.43, 10.147], [1.62, 0.43, 10.147], [4.86, 5.625, 10.37], [1.62, 5.623, 10.37], [1.62, 8.791, 10.396], [4.859, 8.791, 10.394], [4.859, 2.394, 10.378], [1.621, 2.394, 10.378], [1.625, 5.855, 12.265], [4.857, 5.856, 12.264], [4.862, 8.007, 12.178], [1.621, 8.007, 12.18], [4.86, 3.116, 12.685], [1.622, 3.113, 12.686], [3.242, 7.882, 13.565], [0.002, 7.88, 13.565], [0.003, 4.499, 14.156], [3.242, 4.498, 14.16], [3.241, 10.526, 14.207], [0.004, 10.525, 14.207], [4.86, 6.428, 15.069], [1.623, 6.429, 15.067], [1.623, 1.981, 15.073], [4.861, 1.982, 15.075], [4.861, 9.063, 15.748], [1.622, 9.066, 15.75], [0.003, 3.481, 16.524], [3.242, 3.482, 16.526], [3.243, 0.618, 17.075], [0.002, 0.618, 17.075], [3.241, 8.248, 17.639], [0.003, 8.248, 17.638], [4.862, 2.62, 18.367], [1.622, 2.63, 18.371], [4.861, 9.72, 19.105], [1.622, 9.722, 19.105], [4.861, 5.338, 19.075], [1.622, 5.336, 19.065], [3.242, 1.186, 19.909], [0.003, 1.186, 19.909], [3.243, 7.202, 20.043], [0.002, 7.202, 20.043], [3.24, 3.832, 20.514], [0.005, 3.832, 20.514], [4.861, 8.637, 21.581], [1.622, 8.635, 21.57], [1.623, 5.795, 21.916], [4.861, 5.802, 21.922]]}}], "notes_on_the_results": {"notes": ["in cell 1 one or more of the contact's atoms have at least four O neighbours, as in their oxide, which the mixed layer's thickness can miss; the barrier is that of this reacted interface", "at electron barriers under 0.37 eV the Fermi level is inside r²SCAN's own conduction band, whose electrons may hold the barrier up", "the search could add or remove atoms at the chemical potentials given, as if from a reservoir, and the interface energy includes what that gained; had the two crystals been their only source, with pure elements left over, the same cells would give 0.98 J/m², or less if those elements reacted in turn"]}, "run_times": ["structure search with the learned potential PET-MAD, 2 runs (161 to 180 atoms): 563 to 658 s each on 16 vCPUs (AMD EPYC, Intel Xeon).", "r²SCAN relaxation in our DFT code (180 atoms): 272 s on 16 vCPUs (AMD EPYC).", "r²SCAN single point in our DFT code (180 atoms): 917 s on 16 vCPUs (AMD EPYC)."]}